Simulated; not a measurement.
{"formula": "SrBi2ZrO6", "space_group": "R3", "property": "orbital make-up of the electronic states", "method": {"name": "r²SCAN, with Löwdin's projections of the states", "program": "our DFT code", "known_error": "In our tests on 61 crystals, our DFT code and VASP agreed within 0.05 eV on a centre and 1 point on a share nine times in ten, but another choice of orbitals often changes a share by 10 to 60% of itself, and typically moves a centre by 0.1 eV, or by 0.3 for an early metal's d and 0.7 for a metal's p."}, "notes": ["Our DFT code projects the states on free atoms' orbitals, made orthogonal by Löwdin's method, and our own script averages over energy, so counts and shares are approximate.", "A shell's centre is the mean energy of the middle 80% of its filled states, over all its element's atoms, and its marks are the means around their 10% and 90% points. Its count includes its share of the bonds, so a formally empty shell has one too.", "What a shell has below the lowest energy that is counted, as in the 2s bands of N, O and F, is left out, so its count can be short.", "Energies are from the valence-band top, and states are counted down to −12 eV, or −17 for Bi 6s. A shell may have gaps between its marks, so its centre is a mean and needn't be a level. Weight in a distant band can pull a mark far out, and the centre too.", "The shares of the highest filled and the lowest empty state are means over any states that are degenerate with them. Those within 0.3 eV can differ, since a flatter band nearby can outweigh that state.", "The rest of the states lies in shells that aren't named, such as most elements' outer s, or in no orbital, as between the atoms. Most metals' empty p shells aren't projected on, so their neighbours' counts and shares take in part of that weight.", "The empty d shell of Sr is projected on for the shares, and not for the counts.", "The d shell of Sr is wide enough to take in part of the neighbours' states, so its weight in the filled states can be too high.", "These states are calculated without spin–orbit coupling, which would split Bi 6p.", "The remaining notes are on the crystal's structure and ground state.", "With spin–orbit coupling a gap in r²SCAN is usually too narrow, so it needn't be nearer the real one than the gap without."], "values": {"filled_shells": {"Bi 6s": {"electrons_per_atom": 1.7, "centre_eV": -8.25, "lower_mark_eV": -9.9, "upper_mark_eV": -0.7}, "Bi 6p": {"electrons_per_atom": 1.4, "centre_eV": -3.5, "lower_mark_eV": -4.5, "upper_mark_eV": -1.6}, "Zr 4d": {"electrons_per_atom": 1.8, "centre_eV": -3.03, "lower_mark_eV": -4.5, "upper_mark_eV": -1.5}, "O 2p": {"electrons_per_atom": 5.0, "centre_eV": -2.24, "lower_mark_eV": -4.1, "upper_mark_eV": -0.7}}, "shares_within_0.3_eV_of_the_valence_band_top_percent": {"O 2p": 77, "Bi 6s": 15, "Bi 6p": 2, "Zr 4d": 2, "Sr 4d": 1, "the rest": 3}, "shares_within_0.3_eV_of_the_conduction_band_bottom_percent": {"Bi 6p": 54, "O 2p": 14, "Zr 4d": 6, "Sr 4d": 5, "Bi 6s": 1, "the rest": 20}, "shares_of_the_highest_filled_state_percent": {"O 2p": 78, "Bi 6s": 16, "Bi 6p": 2, "Zr 4d": 1, "Sr 4d": 1, "the rest": 2}, "shares_of_the_lowest_empty_state_percent": {"Bi 6p": 51, "O 2p": 16, "Sr 4d": 6, "Zr 4d": 4, "the rest": 23}}, "structure": {"cell": {"a": 6.033, "c": 15.099}, "sites": [["Sr", "3a", 0, 0, 0], ["Bi", "3a", 0, 0, 0.2217], ["Bi", "3a", 0, 0, 0.7203], ["Zr", "3a", 0, 0, 0.5118], ["O", "9b", 0.0079, 0.4079, 0.7895], ["O", "9b", 0.078, 0.6717, 0.2832]], "relaxed_in": "r²SCAN", "starting_structure": "a calculated one from the Alexandria database"}, "ground_state": {"method": "r²SCAN", "program": "our DFT code", "energy_above_hull_meV_per_atom": 92, "magnetic_order": "none"}, "notes_on_the_results": {"notes": ["The remaining notes are on the crystal's structure and ground state.", "Without spin–orbit coupling, a wide gap in r²SCAN of an oxide of Bi is typically within about 10% of the measured edge of absorption."]}, "run_times": {"this_property": ["Our DFT code, r²SCAN single point with density of states, 2 runs (10 atoms, 5×5×5 k-mesh, 11×11×11 k-mesh for the density of states): 21 to 24 s each on 16 vCPUs (AMD EPYC).", "Of these, the runs added for the analysis of the shells (methods run: r²SCAN) used 6.4 vCPU-minutes.", "Of these, the runs added for the analysis of the band edges (methods run: r²SCAN) used 5.6 vCPU-minutes.", "A calculation may also rest on runs that weren't added for it."]}}